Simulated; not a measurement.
{"formula": "Dy3CuGeSe7", "space_group": "P6_3", "property": "point defect", "of": {"defect": "Mg on Dy's site"}, "method": {"name": "r²SCAN supercell at one k-point, searched from several starting structures in PBEsol, corrected for its size, and set against HSE06's band edges", "program": "VASP 6.6.1, with our DFT code for the band edges and the permittivity, and pydefect 0.10.1 for the correction", "known_error": "Twenty-four acceptors' levels were 0.26 eV from measured ones on average, and mostly too deep, and localised holes were up to 0.8 eV too deep; formation energies were 0.5 eV off for Schottky and Frenkel pairs, nearly all in halides, and a like calculation of neutral oxygen vacancies was 0.8 eV off."}, "notes": ["Charges from +1 to −1 were calculated, in a supercell of 48 atoms whose images lie 10.2 Å apart. There, at one mean-value k-point, away from Γ, VASP relaxed eight defect structures with PBEsol, and then, with r²SCAN, the best at each charge that the defect held. A relaxation stops, often at its first step in the second functional, once it is predicted to gain under 4 meV more in the first or 8 meV in the second, and that gain is counted. One that runs out of steps may have up to 50 meV left. The size correction (after Kumagai and Oba) uses a static permittivity of 16.3 to 16.6 by axis.", "Aligned by the mean electrostatic potential, HSE06's valence-band top lies 0.38 eV below r²SCAN's, and its conduction-band bottom 0.18 eV above r²SCAN's, whose gap is 1.48 eV with the supercell's settings. The 4f electrons of Dy are held in the core, so any band edge, level or trapping that they would bring is left out. Unless it is said below, a deep level stays put while those edges move, so its depth changes by that edge's shift.", "Only the nearest neighbours are listed, so longer bonds may be left out.", "The remaining notes are on the crystal's structure and ground state.", "Dy is calculated as trivalent, with its 4f electrons held in the core, so their moment and levels are left out. Its PAW file is pslibrary's, regenerated with an added f projector that was set by agreement with VASP.", "r²SCAN puts Cu's and Ag's filled d levels too high, so such a compound's gap is typically 0.6 to 1.1 eV too narrow, and can close."], "caution": "Some of these results are doubtful; see the notes after them.", "values": {"host_band_gap_eV": 2.04, "stable_charges": [0, -1], "further_charges_may_be_stable": true, "transition_levels": [{"charges": "0/-1", "above_valence_band_eV": 0.43, "below_conduction_band_eV": 1.61, "kind": "hole localised at the defect"}], "formation_energy_with_fermi_level_at_valence_band_top_eV": {"0": 1.33, "-1": 1.76}, "formation_energy_with_fermi_level_in_mid_gap_eV": 0.74, "growth_for_these_energies": {"favours_the_defect": "most", "chemical_potentials_from_elements_at_0_K_eV": {"Mg": -2.52, "Dy": -4.79}, "in_equilibrium_with": ["the phases into which the crystal would decompose, in its place", "elemental Ge", "solid Dy₂Se₃ (structure by analogy)", "solid GeSe₂ from the Materials Project", "solid Mg₂GeSe₄ from the Materials Project"]}, "unpaired_electrons_outside_4f_shells": {"0": 1, "-1": 0}}, "structure": {"cell": {"a": 10.234, "c": 6.168}, "sites": [["Dy", "6c", 0.1411, 0.3574, 0], ["Cu", "2a", 0, 0, 0.4271], ["Ge", "2b", "1/3", "2/3", 0.5832], ["Se", "2b", "1/3", "2/3", 0.2031], ["Se", "6c", 0.0931, 0.5719, 0.746], ["Se", "6c", 0.107, 0.262, 0.4485]], "relaxed_in": "r²SCAN", "starting_structure": "a measured one from the Crystallography Open Database"}, "ground_state": {"method": "r²SCAN", "program": "our DFT code", "energy_above_hull_meV_per_atom": 7, "magnetic_order_without_4f_moments": "none"}, "notes_on_the_results": {"notes": ["At the level (0/−1) the hole is localised on a single Cu (one with 3 Se neighbours). Its energy is taken from the orbital that it empties, in the distorted cell with that orbital filled, since r²SCAN would spread it out, and moves with the valence-band top from r²SCAN to HSE06. In our tests holes that spread this far over their neighbours came out 0.2 to 0.3 eV too deep in a cell of the usual size. It isn't known whether the defect can turn positive, since no starting structure put a second hole into the first one's distortion.", "At a charge of −1, it has 7 Se at 2.81 to 3.24 Å and 1 Cu at 3.24 Å, where Dy had 7 Se at 2.84 to 3.21 Å and 1 Cu at 3.22 Å. At a charge of 0 the defect has the localised hole. 41% of its orbital is on one Cu, with 26% in all on two Se nearby. The Cu's 3 bonds to Se, of 2.34 Å, shorten by 0.03 Å. Farther out, one Mg at 3.24 Å moves most, by 0.32 Å outwards.", "These energies put the crystal 7 meV per atom above its competing phases of other formulas, which is within the functional's error, so it is taken as level with them, which narrows the chemical potentials' range or fixes them.", "The following capture's numbers are only for information, and aren't settled, since the carrier is loosely trapped, and in GaN such a one's emission came out 0.8 eV too low. At a charge of 0 the defect can capture an electron from the conduction-band bottom, which frees 1.61 eV. The atoms then move, by 3.5 amu^½ Å in mass-weighted distance, and give 0.29 eV to phonons, so the emission peaks at 1.32 eV. Of that relaxation, 0.11 eV is the correction for the cell's size, mostly for the ions' polarisation beyond it. The motion and its forces are only those within the cell. By the forces that set off that motion, the phonons' mean energy is 18 meV, and so the Huang–Rhys factor is 16. That makes the band 0.17 eV wide at half its height in the cold, and 0.30 eV at 300 K. The two states' parabolas cross 1.5 eV up, which is the classical barrier to capture without light. Any error in HSE06's gap passes into these energies.", "With the Fermi level less than 0.28 eV below the conduction-band bottom its energy is below zero, so it would form until it had pushed the Fermi level back."]}, "run_times": {"this_property": ["Our DFT code, r²SCAN single point (24 atoms, 36 k-points): 47 s on 4 vCPUs (AMD EPYC).", "Our DFT code, HSE06 single point with band energies (24 atoms, 45 k-points, bands at 2 k-points): 5.0 min on 32 vCPUs (AMD EPYC).", "Our DFT code, r²SCAN single point with band energies (24 atoms, 45 k-points, bands at 4 k-points): 56 s on 4 vCPUs (AMD EPYC).", "Our DFT code, r²SCAN DFPT Γ-point phonons, permittivity and Born charges with their ground state (24 atoms, 45 k-points, 288-point k-mesh for the field's response in a reduced basis): 59 min on 16 vCPUs (AMD EPYC).", "pydefect, finite-size charge corrections, 15 runs: 2 to 4 s each on 4 vCPUs (AMD EPYC), summing to 43 s.", "Its runs, timed or not, include those on the perfect crystal, and any on an element, but not those behind its hull of competing phases."]}}